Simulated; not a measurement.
{"formula": "PtSnTe4", "space_group": "P2/m", "property": "electric field gradients and quadrupole couplings", "method": {"name": "r²SCAN+rVV10", "program": "dft", "known_error": "These runs use's own PAW data, which differ from the ground state's."}, "notes": ["The gradients are for atoms at rest. Vzz is the tensor's principal value of largest size. A site's number counts its element's sites in the structure's order.", "Spin–orbit coupling is left out, which can move the gradients at and beside Pt, Sn and Te. In our tests it moved some heavy elements' by next to nothing, and Bi's in Bi₂Se₃ by over half.", "We haven't compared a gradient at Pt with measurement, so the known error doesn't cover it."], "caution": "Some of these results are doubtful; see the notes after them.", "structure": {"cell": {"a": 5.828, "b": 4.107, "c": 7.093, "beta": 91.1}, "sites": [["Pt", "1a", 0, 0, 0], ["Sn", "1f", 0, 0.5, 0.5], ["Te", "2m", 0.2809, 0, 0.3141], ["Te", "2n", 0.2493, 0.5, 0.8601]], "relaxed_in": "r²SCAN+rVV10", "starting_structure": "a calculated one from the Alexandria database"}, "values": {"sites": {"Pt": {"Vzz_1e21_V_per_m2": 4.76, "asymmetry": 0.52, "Vzz_axis": "at 80° to its shortest bond (to Te)"}, "Sn": {"Vzz_1e21_V_per_m2": -5.83, "asymmetry": 0.65}, "Te1": {"Vzz_1e21_V_per_m2": 20.8, "asymmetry": 0.15}, "Te2": {"Vzz_1e21_V_per_m2": -13.7, "asymmetry": 0.55}}}, "ground_state": {"method": "r²SCAN+rVV10", "program": "dft", "energy_above_hull_meV_per_atom": 21, "magnetic_order": "none"}, "notes_on_the_results": {"notes": ["By Löwdin's projections in the DFT code, Pt's d orbitals hold 8.90 electrons, and dxy + dx²−y² − (dxz + dyz)/2 − dz² is +0.01, with z along the axis of Vzz. These counts move charge from anions to cations, so they compare only between sites with like neighbours, and to about 0.03 electron. A positive imbalance makes Vzz more positive, but uneven p orbitals, which aren't counted, often outweigh it.", "The gradient at Pt is what is left of large parts that cancel.", "At Sn, Te1 and Te2, a coarser mesh of k-points may change the gradient by up to a quarter, or by 0.04 × 10²¹ V/m² where it is small."]}, "run_times": {"this_property": ["r²SCAN+rVV10 single point with electric field gradients (6 atoms, 2,240 k-points): 40 s on 16 vCPUs (Intel Xeon).", "r²SCAN+rVV10 single point with electric field gradients on a coarser k-mesh as a check (6 atoms, 1,056 k-points): 65 s on 4 vCPUs (Intel Xeon).", "r²SCAN+rVV10 single point (6 atoms, 504 k-points): 13 s on 16 vCPUs (AMD EPYC).", "Together these used 18 vCPU-minutes."]}}